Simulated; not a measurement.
{"formula": "C8H7NO3S", "space_group": "P2_1/m", "property": "refractive index and optical absorption", "method": {"name": "r²SCAN+rVV10 by independent particles, moved to HSE06's gap, without excitons, local fields, phonons or spin–orbit coupling", "program": "dft", "known_error": "In our tests on three crystals of molecules or rare-gas atoms the refractive index was 6 to 9% too high, partly because their relaxed cells are denser than the measured ones."}, "notes": ["Local fields, which are strong in a molecule or a molecular ion, would lower the index most along its bonds, and can halve the birefringence, though they hardly changed a carbonate's.", "The onsets rest on HSE06's gap, which is too narrow in such crystals, and leave out excitons, which lower a real edge and so take back much of that error, or reverse it. In our two tests, that gap lay 0.3 and 0.4 eV above the measured edge of absorption.", "Coordinates of k are in the reciprocal axes of the conventional cell.", "The remaining notes are on the crystal's structure and ground state.", "In a crystal of molecules, the gap in r²SCAN+rVV10 was typically 35 to 45% narrower than by G₀W₀ in our tests."], "structure": {"cell": {"a": 7.299, "b": 6.563, "c": 8.666, "beta": 103.14}, "sites": [["C", "2e", 0.0682, 0.25, 0.0297], ["C", "2e", 0.0652, 0.25, 0.1891], ["C", "2e", 0.2392, 0.25, 0.984], ["C", "2e", 0.2369, 0.25, 0.2996], ["C", "2e", 0.4108, 0.25, 0.0912], ["C", "2e", 0.4061, 0.25, 0.2512], ["C", "2e", 0.8399, 0.25, 0.5989], ["C", "2e", 0.9028, 0.25, 0.8947], ["H", "2e", 0.2398, 0.25, 0.4253], ["H", "2e", 0.5425, 0.25, 0.0536], ["H", "2e", 0.538, 0.25, 0.3384], ["H", "2e", 0.6971, 0.25, 0.6176], ["H", "2e", 0.932, 0.25, 0.2244], ["H", "4f", 0.139, 0.614, 0.4673], ["O", "2e", 0.738, 0.25, 0.9001], ["O", "4f", 0.2549, 0.0632, 0.7135], ["N", "2e", 0.9644, 0.25, 0.755], ["S", "2e", 0.1985, 0.25, 0.7765]], "relaxed_in": "r²SCAN+rVV10", "starting_structure": "a measured one from the Crystallography Open Database"}, "values": {"refractive_index_at_long_wavelengths": 1.76, "electronic_permittivity": 3.09, "refractive_index_at_589_nm": 1.8, "refractive_index_at_589_nm_by_polarisation": {"along b": 1.56, "at 25° from a": 1.9, "at 12° from c": 1.92}, "birefringence_at_long_wavelengths": 0.324, "birefringence_at_589_nm": 0.364, "abbe_number": 24, "onset_of_direct_absorption_at_1_per_μm_eV": 4.62, "onset_above_band_gap_eV": 0.04, "onset_of_direct_absorption_at_10_per_μm_eV": 4.88, "direct_absorption_at_589_nm_per_μm": 0, "efficiency_of_an_ideal_solar_cell_0.5_μm_thick_by_direct_absorption_percent": 0.0}, "ground_state": {"method": "r²SCAN+rVV10", "program": "dft", "energy_above_hull_meV_per_atom": 262, "magnetic_order": "none"}, "notes_on_the_results": {"notes": ["Every transition is moved up by 0.89 eV, which makes the least direct gap 4.62 eV, as in HSE06. The band gap in HSE06 is 4.58 eV, and without phonons nothing is absorbed between the two.", "The transition across r²SCAN+rVV10's least direct gap, at a point near k = (0.44, 0, −0.33), is weak: its Kane energy 2|p|²/m is 0.08 eV, as a mean over polarisations. The first transition at that point whose mean Kane energy is 1 eV or more lies 0.29 eV higher.", "Some polarisation reaches 1 per μm at 4.62 eV, and at 4.89 eV all of them do, a spread of 0.26 eV. The first polarisation lies at 45° from a and the last at 31° from c, 89° apart.", "Up to 12 eV, the mean ε₂, smoothed by 0.1 eV, has 5 peaks, of which the lowest in energy and the most prominent are 4.8 at 5.3 eV, 4.2 at 6.0 eV, 2.1 at 7.9 eV and 2.5 at 10.8 eV.", "The remaining notes are on the crystal's structure and ground state.", "Its volume ends 6% smaller than in the measured structure from which it began. The calculation leaves out thermal and zero-point expansion."]}, "run_times": {"this_property": ["HSE06 single point with band energies (40 atoms, 18 k-points, bands at 7 k-points): 22 s on 16 vCPUs (AMD EPYC).", "r²SCAN+rVV10 single point with independent-particle optics (40 atoms, 48 k-points, 166 bands, k·p interpolation between the k-points): 21 s on 16 vCPUs (AMD EPYC).", "r²SCAN+rVV10 single point with independent-particle optics (40 atoms, 48 k-points, 1 k-point for the optics, 61 empty bands): 14 s on 16 vCPUs (AMD EPYC).", "Together these used 15 vCPU-minutes."]}}